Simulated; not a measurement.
{"formula": "Rb3SrMn2F9", "space_group": "P-3m1", "property": "magnetic ordering temperature, exchange couplings and magnons", "method": {"name": "r²SCAN+U (U = 1.7 eV on Mn) fit to collinear orders' energies, with a classical Monte Carlo", "program": "The DFT code and UppASD 6.0.2", "known_error": "On oxides and fluorides with a U it was mostly too low, and came within a quarter of the measured ordering temperature for 7 of 9 in our first test but only 1 of 11 in a second, where it gave 0.1 to 2 times the measured one, and it was far too high for a ferromagnetic iodide."}, "notes": ["The couplings are from the energies of collinear orders, with the relaxed crystal held. 12 runs were made, in cells of up to 30 atoms. The k-meshes have 18 to 36 points.", "The Curie–Weiss temperature is much rougher than an ordering temperature, and can have the wrong sign where couplings compete.", "A coupling's neighbours are the number of such pairs that an atom of its first site has, on average.", "With the same couplings, quantum spins S would have mean-field and Curie–Weiss temperatures (S + 1)/S times as large as these classical ones.", "With a U the couplings and magnons may still be too strong. Classical spins order too low, which can hide that in the temperature.", "The remaining notes are on the crystal's structure and ground state.", "In our tests on five chlorides and bromides, the gap in r²SCAN with a U was up to 1.5 eV too narrow. We have tested no fluoride, whose gap may be several eV too narrow.", "r²SCAN+U can choose the wrong magnetic order, or give one to a crystal that really has none."], "caution": "Some of these results are doubtful; see the notes after them.", "structure": {"cell": {"a": 6.187, "c": 7.684}, "sites": [["Rb", "1a", 0, 0, 0], ["Rb", "2d", "1/3", "2/3", 0.3169], ["Sr", "1b", 0, 0, 0.5], ["Mn", "2d", "1/3", "2/3", 0.8453], ["F", "3e", 0.5, 0, 0], ["F", "6i", 0.1752, 0.8248, 0.6849]], "relaxed_in": "r²SCAN+U (U = 1.7 eV on Mn)", "starting_structure": "a calculated one from the Alexandria database"}, "values": {"neel_temperature_K": 15, "mean_field_temperature_K": 44, "curie_weiss_temperature_K": -46, "model_keeps_the_order": true, "magnon_bandwidth_meV": 4.5, "fastest_magnon_speed_km_per_s": 1.7, "mean_spins_with_what_they_induce_μB": {"Mn": 5.0}, "chief_couplings": [{"pair": "Mn–Mn", "distance_Å": 4.29, "neighbours": 3, "spins": "opposed", "J_meV": -3.88}, {"pair": "Mn–Mn", "distance_Å": 6.19, "neighbours": 6, "spins": "parallel", "J_meV": -0.04}]}, "ground_state": {"method": "r²SCAN+U", "program": "dft", "energy_above_hull_meV_per_atom": 32, "magnetic_order": "antiferromagnetic"}, "notes_on_the_results": {"notes": ["They are fitted to E = −Σ J e·e over pairs of unit vectors, so a positive J favours parallel spins. There are 5 couplings, out to 7.7 Å, which take in those of longer bonds. Of the couplings, 3 are too small to tell from none, and taken as none. The fit misses the energies by 0.05 meV per spin, where those energies span 12 meV per spin.", "All of one atom's couplings add up to: Mn +11.4 meV. In such a sum each counts as positive where it favours this order. In the model, parallel spins lie 12 meV per spin above this order, with the structure held.", "In the model this order is stable against every small turn, so no spiral, canting or other order lies lower.", "In one direction its order has next to no stiffness, since its layers or chains are hardly coupled or since couplings cancel, and a lone layer or chain of such spins never quite orders. So the Monte Carlo's figure is only an estimate: the temperature at which the order spreads across the finite sample that was simulated, or across one of its layers. Whether and where the real crystal orders would depend on its anisotropy and on quantum fluctuations, which are left out.", "The magnons are from linear spin-wave theory without anisotropy. The long waves' speed in the slowest direction couldn't be settled."]}, "run_times": {"this_property": ["r²SCAN+U single point, 2 runs (15 atoms, 36 k-points, spin-polarised): 12 to 17 s each on 4 vCPUs (Intel Xeon).", "r²SCAN+U single point, 10 runs (30 atoms, spin-polarised): from 7 s (24 k-points) to 19 s (18 k-points) on 16 vCPUs, summing to 2.5 min.", "UppASD, classical Heisenberg Monte Carlo temperature scan with the model's ground state and spin waves (2 spins and 9 couplings per cell, supercells of some thousands of spins): 60 s on 16 vCPUs (AMD EPYC).", "Together these used 57 vCPU-minutes."]}}